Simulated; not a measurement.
{"formula": "NdB6", "space_group": "Pm-3m", "property": "relaxed structure and ground state", "method": {"name": "rVV10", "program": "VASP 6.6.1", "in_general": "The crystal is relaxed with density functional theory in VASP, a plane-wave PAW code, using rVV10, a nonlocal van der Waals functional, with spin. DFT starts from a learned potential's guess (PET-MAD or PET-OMat) where that lies near the starting structure, and from the starting structure too where the guess goes far. A few collinear magnetic orders are tried wherever a moment survives, and the relaxation keeps the starting symmetry unless such an order lowers it. All this is at 0 K, for perfectly ordered crystals, without zero-point energy, spin–orbit coupling or a Hubbard U. VASP gives the energies, forces and stresses, and our own optimiser moves the atoms and the cell, with the stress corrected for the finite cutoff.", "caveats": ["Holding 4f in the core can leave false steps in formation energy against La and Lu, which keep it in the valence. We haven't measured them in rVV10. A frozen 4f shell overstates the lanthanides' contraction. In our r²SCAN tests against measured cells, insulators' volumes were typically 2% too large with Pr or Nd and 1 to 2% too small with Dy to Tm, against 0.5% too large with Y, La or Lu.", "Our PAW files hold the 4f electrons of Nd in the core, as those of a trivalent ion, so its 4f moments and levels are left out unless a method treats that shell by name."]}, "notes": ["Nd is calculated as trivalent, with its 4f electrons held in the core, so their moment and levels are left out.", "Holding 4f in the core can leave false steps in formation energy against La and Lu, which keep it in the valence. We haven't measured them in rVV10. A frozen 4f shell overstates the lanthanides' contraction. In our r²SCAN tests against measured cells, insulators' volumes were typically 2% too large with Pr or Nd and 1 to 2% too small with Dy to Tm, against 0.5% too large with Y, La or Lu."], "structure": {"cell": {"a": 4.141}, "sites": [["Nd", "1a", 0, 0, 0], ["B", "6f", 0.1999, 0.5, 0.5]], "relaxed_in": "rVV10", "starting_structure": "a measured one from the Crystallography Open Database", "before_relaxation": {"space_group": "Pm-3m", "cell": {"a": 4.128}, "sites": [["Nd", "1a", 0, 0, 0], ["B", "6f", 0.207, 0.5, 0.5]]}}, "values": {"volume_Å3_per_atom": 10.14, "density_g_per_cm3": 4.89, "formation_energy_eV_per_atom": -0.469, "band_gap_eV": 0.0, "magnetic_order_without_4f_moments": "none"}, "measured": ["Measured at an unlisted temperature: a = 4.128 Å (Blum and Bertaut, Acta Crystallographica 7, 81, 1954; COD 2311004). The relaxed volume is 0.9% larger. In the measured cell, the relaxed fractional coordinates put every atom within 0.03 Å of its measured place."], "notes_on_the_results": {"notes": ["Relaxed NdB₆: space group Pm-3m, 7 atoms in the primitive cell, 10.14 Å³ per atom, 4.89 g/cm³", "Neighbours: Nd has 24 B at 3.04 Å. B has 5 B (1 at 1.66 and 4 at 1.76 Å) and 4 Nd at 3.04 Å.", "Formation energy: −0.469 eV per atom, from double hcp Nd (space group P6_3/mmc) and α-rhombohedral B (space group R-3m).", "Magnetism: no moments survive from a start with parallel spins. Nd's 4f moment is left out, since its 4f electrons are held in the core.", "Band gap (rVV10): none, so it is a metal. The density of states at the Fermi level, averaged over about 0.1 eV, is 0.11 per eV per atom."]}, "run_times": {"this_calculation": ["VASP, rVV10 single point, 2 runs (7 atoms): 13 s (54 k-points, spin-polarised, light settings) and 20 s (686 k-points) on 16 vCPUs (AMD EPYC).", "The learned potential PET-OMat, finite-difference Hessian to precondition DFT's relaxation (7 atoms): 14 s on 4 vCPUs (AMD EPYC).", "VASP, rVV10 relaxation (7 atoms, 256 k-points, 3 steps): 30 s on 16 vCPUs (AMD EPYC).", "VASP, rVV10 single point with band energies (7 atoms, 686 k-points, bands at 78 k-points): 36 s on 16 vCPUs (AMD EPYC).", "Together these used 27 vCPU-minutes."]}}